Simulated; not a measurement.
{"formula": "YAu8", "space_group": "I4/mmm", "property": "Mössbauer parameters", "of": {"nucleus": "197Au"}, "method": {"name": "r²SCAN", "program": "dft", "known_error": "Those of linear gold(I) were 11 to 38% too small, and those of square-planar gold(III) up to 1.9 mm/s off, most of all where the measured one is near zero."}, "notes": ["Spin–orbit coupling is left out, which can move the gradients at and beside Au. In our tests it moved some heavy elements' by next to nothing, and Bi's in Bi₂Se₃ by over half."], "values": {"sites": {"Au1": {"isomer_shift_mm_per_s": null, "quadrupole_splitting_mm_per_s": 0.77, "Vzz_1e21_V_per_m2": 7.11, "asymmetry": 0.32, "Vzz_axis": "along c"}, "Au2": {"isomer_shift_mm_per_s": null, "quadrupole_splitting_mm_per_s": 1.48, "Vzz_1e21_V_per_m2": 14.0, "asymmetry": 0.03, "Vzz_axis": "at right angles to c (along its bonds to Au and Y)"}}}, "structure": {"cell": {"a": 8.741, "c": 4.372}, "sites": [["Y", "2a", 0, 0, 0], ["Au", "8h", 0.3321, 0.3321, 0], ["Au", "8i", 0.3354, 0, 0]], "relaxed_in": "r²SCAN", "starting_structure": "a calculated one from the Alexandria database"}, "ground_state": {"method": "r²SCAN", "program": "dft", "energy_above_hull_meV_per_atom": 62, "magnetic_order": "none"}, "notes_on_the_results": {"notes": ["The parameters are for atoms at rest. Velocities are for the γ ray of 77.3 keV. The splitting has the sign of eQVzz, for the ground level's tabulated quadrupole moment Q of +547 mb (Stone, IAEA, INDC(NDS)-0833, 2021). A site's number counts its element's sites in the structure's order.", "At Au1 the isomer shift comes out as +0.99 mm/s.", "At Au2 the isomer shift comes out as +0.63 mm/s.", "By Löwdin's projections in the DFT code, Au1's d orbitals hold 9.71 electrons, and dxy + dx²−y² − (dxz + dyz)/2 − dz² is 0.00, with z along the axis of Vzz; Au2's d orbitals hold 9.75 electrons, and dxy + dx²−y² − (dxz + dyz)/2 − dz² is +0.04, with z along the axis of Vzz. These counts move charge from anions to cations, so they compare only between sites with like neighbours, and to about 0.03 electron. A positive imbalance makes Vzz more positive, but uneven p orbitals, which aren't counted, often outweigh it.", "The isomer shift is against a source in Pt, from the density at the nucleus by a straight line that is fitted to the measured shifts of 12 sites. It misses those by nearly a fifth of their range, so the shift isn't given as a value."]}, "run_times": {"this_property": ["r²SCAN single point with electric field gradients (9 atoms, 2,560 k-points): 54 s on 4 vCPUs (Intel Xeon).", "r²SCAN single point with electric field gradients on a coarser k-mesh as a check (9 atoms, 1,215 k-points): 65 s on 4 vCPUs (Intel Xeon).", "r²SCAN single point (9 atoms, 648 k-points): 33 s on 4 vCPUs (Intel Xeon).", "Together these used 10 vCPU-minutes."]}}